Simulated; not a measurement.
{"formula": "Y2Ni3RuGa4", "space_group": "P-4m2", "property": "relaxed structure and formation energy", "method": {"name": "r²SCAN", "program": "dft", "known_error": "On alloys and other crystals with few anions or none in our tests, it missed measured formation enthalpies by 0.05 eV per atom and volumes by 1.5% on average. Its competing phases and elements may have used any of our builds. Put on one zero, their energies agreed within 0.13 meV per atom in nine of ten, but about one magnetic run in fifty ended in another state."}, "notes": ["A learned potential took the relaxation's first steps, and DFT finished it. No distortion of lower symmetry was looked for, except any that an order of spins or orbitals brings, so the crystal may be unstable against one.", "The hull is built from a list of measured and predicted phases of these elements, in the same method. Most of those were relaxed by a learned potential and then loosely by DFT, which in a few left the potential's cell as it was.", "In our tests the cohesive energies of 22 transition metals missed by 0.4 eV per atom on average, and a compound carries its elements' errors in proportion.", "The states at the Fermi level are averaged over about 0.1 eV.", "A label such as Ni1 counts that element's sites, in the structure's order.", "Our list of phases has no other structure of this formula, so none was compared."], "values": {"formation_energy_eV_per_atom": -0.589, "energy_above_hull_meV_per_atom": 9, "cohesive_energy_eV_per_atom": 4.57, "band_gap_eV": 0.0, "states_at_fermi_level_per_eV_per_atom": 0.49, "unenhanced_sommerfeld_coefficient_mJ_per_K2_per_mol_of_atoms": 1.16, "density_g_per_cm3": 7.43, "volume_Å3_per_atom": 16.4, "magnetic_order": "none", "dimensions_of_bonding": 3, "is_polar": false, "nearest_neighbours_Å": {"Ni–Ga": 2.33, "Ru–Ga": 2.43, "Y–Ga": 3.12}, "neighbours": {"Y": "8 Ga (4 at 3.12 and 4 at 3.21 Å), 6 Ni (2 at 3.12 and 4 at 3.19 Å) and 2 Ru at 3.12 Å", "Ni1": "4 Ga at 2.43 Å, 4 Ru at 2.93 Å and 4 Y at 3.12 Å [distorted cuboctahedron]", "Ni2": "5 Ga (1 at 2.33 and 4 at 2.39 Å) and 4 Y at 3.19 Å", "Ru": "4 Ga at 2.43 Å, 4 Ni at 2.93 Å and 4 Y at 3.12 Å [distorted cuboctahedron]", "Ga1 and Ga2": "4 Ni at 2.39 Å, 4 Ga at 2.93 Å and 4 Y at 3.21 Å", "Ga3": "3 Ni (1 at 2.33 and 2 at 2.43 Å), 2 Ru at 2.43 Å and 4 Y at 3.12 Å"}, "shortest_distances_of_other_pairs_Å": {"Ni–Ni": 3.77}, "lowest_mixture_of_other_formulas": [{"formula": "YNi3Ga2", "space_group": "P-62m", "share_of_atoms": 0.51, "formation_energy_eV_per_atom": -0.566, "structure_is_by_analogy": true}, {"formula": "YNiGa2", "space_group": "Cmmm", "share_of_atoms": 0.18, "formation_energy_eV_per_atom": -0.708, "structure_is_by_analogy": true}, {"formula": "Y2Ru5Ga9", "space_group": "I4/mmm", "share_of_atoms": 0.16, "formation_energy_eV_per_atom": -0.569, "structure_is_by_analogy": true}, {"formula": "YRuGa", "space_group": "Pnma", "share_of_atoms": 0.15, "formation_energy_eV_per_atom": -0.606, "structure_is_from": "OQMD"}], "energy_above_that_mixture_meV_per_atom": 9}, "structure": {"cell": {"a": 4.138, "c": 9.577}, "sites": [["Y", "2g", 0, 0.5, 0.2438], ["Ni", "1a", 0, 0, 0], ["Ni", "2g", 0, 0.5, 0.6242], ["Ru", "1b", 0.5, 0.5, 0], ["Ga", "1c", 0.5, 0.5, 0.5], ["Ga", "1d", 0, 0, 0.5], ["Ga", "2g", 0, 0.5, 0.8678]], "relaxed_in": "r²SCAN", "before_relaxation": {"source": "a calculated one from the Alexandria database", "space_group": "P-4m2", "cell": {"a": 4.15, "c": 9.785}, "sites": [["Y", "2g", 0, 0.5, 0.244], ["Ni", "1a", 0, 0, 0], ["Ni", "2g", 0, 0.5, 0.6266], ["Ru", "1b", 0.5, 0.5, 0], ["Ga", "1c", 0.5, 0.5, 0.5], ["Ga", "1d", 0, 0, 0.5], ["Ga", "2g", 0, 0.5, 0.867]]}}, "notes_on_the_results": {"notes": ["The formation energy is relative to hcp Y (ferromagnetic in r²SCAN, unlike the real metal; the moments lower that metal by about 40 meV per Y atom), ferromagnetic fcc Ni, hcp Ru and α-Ga.", "The YNi₃Ga₂ in the mixture lies 14 meV per atom below a measured form, which is in space group P6/mmm (COD 1523637).", "The YNiGa₂ in the mixture lies 14 meV per atom below a measured form, which is in space group Cmcm (COD 1523101).", "The relaxed crystal is itself among the listed phases, one from Alexandria.", "No lower state came from starting with parallel or opposed spins."]}, "run_times": {"relaxation_and_ground_state": ["The learned potential PET-OMat, first guess at the structure, which DFT may not use (10 atoms): 10 s on 4 vCPUs (AMD EPYC).", "r²SCAN single point, 10 runs: from 11 s (10 atoms, 196 k-points, light settings) to 56 s (20 atoms, 98 k-points, spin-polarised, light settings) on 4 vCPUs (AMD EPYC), summing to 4.5 min.", "r²SCAN single point, 2 runs (20 atoms, 108 k-points, spin-polarised, light settings): 25 to 27 s each on 16 vCPUs (AMD EPYC).", "r²SCAN relaxation, 2 runs (10 atoms): 10 s (256 k-points, 5 steps) and 15 s (576 k-points, 4 steps) on 16 vCPUs (AMD EPYC).", "r²SCAN single point with band energies (10 atoms, 256 k-points, bands at 144 k-points): 13 s on 16 vCPUs (AMD EPYC).", "Together these used 43 vCPU-minutes."]}}